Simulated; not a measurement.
{"material": "amorphous SiO₂/largely crystalline HfO₂ with an oxide layer of 50% Gd and 50% Y", "family": "dipole layers between amorphous silica and largely crystalline hafnia", "design": {"dopant": "Y", "codopant": "Gd", "share": 50}, "added_cations_1e14_per_cm2": {"Gd": 3.63, "Y": 3.63}, "method": "Learned potentials made this structure. NEP89 quenched the two films, and PET-MAD relaxed them, and then, with every mass set to 25 u, melted the middle of the stack at 5000 K, held it at 3200 K for 4.5 ps, cooled it to 1400 K in 9 ps and then to 100 K, and relaxed it. r²SCAN in VASP at 420 eV (PAW, Γ point, dipole correction) then relaxed it for up to 12 steps, towards 0.12 eV/Å. Atoms tagged 0 stayed where the potentials put them, and those tagged 2 moved as one body. A threshold shift is the vacuum step of a blank, which is the same stack with a layer of HfO₂, less this stack's. The learned potential is poor for open 4f shells, so it melted Y in place of Gd, and only the DFT relaxation tells the two apart. There Gd is trivalent, with its 4f electrons held in the core, so their levels are left out of the gap. Our DFT code has no PAW file of Eu, Gd or Yb with 4f in the core, so VASP calculated these cells. The undoped ones are our DFT code's.", "check_against_measurements": "This method missed its check: for six elements, differences between mean shifts were 0.32 V off, where 0.25 was allowed and predicting no change gives 0.44. That supports a large change's direction, and not its size. The other quantities are unchecked. Measured with Gd alone, in other stacks: about −0.35 V from a cap of unknown dose, though +0.11 V without the gate's silicon overlayer (Caraveo-Frescas et al., Applied Physics Letters, 2012). Measured with Y alone, in other stacks: −0.14 V for 0.1 nm of its oxide, and −0.22 V for 0.7 nm (Zheng et al., IEEE Transactions on Electron Devices, 2022).", "limits": "There is no silicon channel, gate metal or fixed charge, and the layer was put at the interface by hand. The potentials have no explicit long-range electrostatics. PET-MAD's energies favour large dipoles more than r²SCAN's do, so it probably exaggerates differences between layers. The slab's free faces can set its gap. The melt's height is fixed by an assumed volume for each oxide, which the added thickness mostly repeats.", "note": "This is one small glass. Its step scatters from glass to glass by 0.6 to 1.2 V, depending on the layer, so only the mean of many is a prediction. A state's shares are of its weight inside VASP's PAW spheres, and another division would give other shares.", "zero_of_the_shifts": "The blank only adds HfO₂ to HfO₂, which should shift nothing, yet its vacuum step lies 0.26 ± 0.05 V from that of the stack with no layer, for an unknown cause. So the zero of these shifts is unsure by about that much, and those from the blank were mostly more negative than the measured ones.", "threshold_shift_of_all_cells_V": {"mean": -0.5, "standard_error": 0.072, "cells": 128, "mean_from_the_stack_with_no_layer": -0.236}, "r2SCAN": {"vacuum_step_hafnia_less_silica_eV": 0.404, "slab_gap_eV": 3.396, "highest_filled_state_shares": {"Si": 0.0, "O": 0.92, "Hf": 0.08, "Gd": 0.0, "Y": 0.0}, "lowest_empty_state_shares": {"Si": 0.0, "O": 0.15, "Hf": 0.84, "Gd": 0.0, "Y": 0.0}, "threshold_shift_V": -1.565, "largest_force_left_eV_per_angstrom": 0.14, "dopants": {"Gd": {"effective_coordination_number": 4.46, "oxygen_bond_angstrom": 2.235, "share_of_its_oxygens_on_Si": 0.61, "share_of_its_oxygens_on_Hf": 0.28}, "Y": {"effective_coordination_number": 6.28, "oxygen_bond_angstrom": 2.307, "share_of_its_oxygens_on_Si": 0.26, "share_of_its_oxygens_on_Hf": 0.74}}, "Si_O_Si_bridges": 43, "oxygens_on_one_Si": 10, "O_O_bonds": 0}, "structure_from_the_learned_potentials": {"cell_angstrom": [10.5, 10.5, 29.0], "elements": "Si Si O O Si O Si O Si Si O O O O O O Si O O Si O O Si O O O O O Si O O O O Si O O Si Si O O Si O Si Si O O Si Si O O O O O O Si O O O O O O O Si O O Si O Si Si O O Si O O O O O O Hf O Hf O O O Hf O O O O O O O Hf O O Hf O O O Hf O Hf Hf Hf Hf O Hf O Hf Hf O Hf O O O O O Hf O O Hf Hf O O Hf Hf O O O O O O O O O Hf Hf O O O Hf O Hf Hf Gd O Y O O O Gd Y O O O Y O Y O O O Gd O Gd", "tags": "01010000111000011101111001001111111001100001110001010110001110011110111022211112211121111122122211112122122121122121211221212111121112221121111211111111111111111111", "positions_angstrom": [[4.026, 0.804, 6.018], [8.795, 4.573, 10.27], [7.85, 9.579, 5.172], [8.161, 5.902, 9.584], [6.425, 9.243, 5.93], [7.815, 1.216, 8.386], [9.622, 6.257, 5.848], [5.628, 2.714, 8.666], [4.0, 6.943, 12.247], [2.344, 0.945, 12.878], [1.338, 3.946, 11.059], [0.784, 2.546, 5.328], [5.471, 4.987, 5.379], [0.204, 5.222, 5.147], [9.85, 6.064, 7.466], [6.553, 7.722, 9.93], [6.962, 2.117, 9.425], [2.243, 9.805, 9.327], [6.724, 6.075, 7.44], [6.726, 6.319, 9.064], [10.074, 4.307, 9.317], [3.756, 3.697, 10.128], [2.414, 2.863, 10.553], [9.876, 7.841, 5.501], [8.093, 5.905, 5.338], [6.207, 0.932, 17.514], [2.8, 4.302, 5.267], [1.184, 4.244, 7.34], [7.568, 8.633, 10.845], [6.56, 1.288, 10.753], [1.446, 6.017, 9.475], [2.032, 1.897, 9.324], [0.751, 1.082, 12.932], [4.776, 4.059, 8.92], [5.553, 5.314, 9.559], [3.598, 0.368, 7.552], [8.024, 10.09, 8.296], [1.548, 5.564, 11.092], [6.297, 6.589, 15.108], [4.524, 2.376, 5.862], [1.084, 0.961, 5.631], [5.212, 10.276, 5.546], [9.383, 9.387, 5.742], [10.379, 7.913, 12.101], [6.194, 8.237, 17.383], [6.79, 9.546, 11.955], [1.238, 4.073, 5.728], [2.177, 0.593, 8.341], [4.113, 4.438, 7.519], [7.928, 1.157, 13.228], [6.049, 7.687, 5.532], [2.959, 5.674, 11.928], [2.629, 0.649, 5.15], [8.333, 9.569, 9.781], [7.812, 2.578, 14.189], [6.734, 9.429, 7.532], [9.28, 9.691, 7.347], [1.032, 0.646, 7.218], [7.786, 3.354, 9.955], [3.563, 9.422, 16.074], [3.446, 7.942, 11.011], [10.432, 10.447, 5.049], [4.257, 4.004, 5.962], [9.382, 2.673, 14.617], [8.902, 4.84, 11.816], [2.326, 9.137, 10.805], [0.764, 8.681, 10.99], [0.467, 5.274, 8.36], [6.645, 0.659, 12.272], [8.723, 7.826, 11.739], [2.968, 2.189, 11.92], [6.55, 6.152, 5.845], [5.246, 9.638, 23.139], [7.712, 8.218, 21.796], [2.696, 9.761, 23.252], [3.599, 1.374, 17.409], [0.992, 2.849, 19.64], [10.436, 1.017, 21.227], [2.382, 2.85, 18.134], [10.219, 9.789, 23.295], [9.548, 1.214, 22.942], [3.765, 6.84, 16.33], [10.431, 8.055, 21.173], [6.211, 2.843, 19.174], [9.314, 4.552, 22.809], [0.055, 8.597, 13.546], [8.919, 4.32, 17.216], [9.14, 6.377, 18.895], [6.371, 9.917, 19.544], [10.421, 4.694, 21.156], [2.807, 6.419, 23.18], [7.736, 4.366, 21.625], [4.936, 1.119, 19.099], [0.311, 2.878, 23.089], [8.18, 6.244, 23.27], [6.467, 9.823, 21.569], [3.86, 9.739, 18.881], [8.783, 1.007, 17.393], [5.171, 4.749, 21.197], [5.126, 8.259, 15.433], [5.275, 1.162, 21.333], [5.011, 8.03, 19.064], [3.951, 8.101, 22.69], [1.64, 2.874, 21.563], [7.632, 9.857, 17.851], [2.463, 8.128, 21.276], [1.352, 9.824, 21.646], [1.014, 4.374, 17.569], [4.003, 0.914, 22.943], [10.13, 1.096, 19.073], [3.601, 4.402, 17.536], [9.373, 7.893, 22.847], [0.12, 6.304, 23.151], [5.147, 8.206, 21.068], [2.541, 4.666, 21.335], [8.963, 2.802, 19.237], [5.528, 1.605, 23.951], [5.099, 4.648, 19.153], [1.047, 1.343, 17.626], [8.398, 2.824, 23.651], [6.677, 6.193, 21.752], [10.067, 4.584, 19.061], [7.786, 0.734, 22.221], [3.722, 2.809, 19.612], [4.07, 4.802, 22.844], [10.281, 8.113, 18.898], [1.331, 6.107, 15.697], [1.459, 8.093, 17.588], [6.31, 4.688, 17.424], [3.227, 2.878, 23.013], [1.077, 9.912, 19.43], [6.357, 6.368, 19.655], [3.78, 7.721, 13.678], [5.299, 6.63, 23.126], [2.481, 1.01, 21.421], [1.434, 6.328, 21.582], [7.534, 2.753, 17.628], [9.023, 9.824, 19.355], [5.759, 4.157, 23.631], [1.104, 6.28, 19.414], [2.221, 10.108, 17.486], [8.961, 8.396, 17.263], [2.257, 6.153, 17.599], [6.588, 2.671, 22.711], [4.871, 3.517, 12.564], [5.411, 1.336, 13.02], [10.326, 4.525, 15.521], [8.875, 5.922, 14.97], [3.835, 6.442, 19.005], [7.014, 3.75, 13.37], [7.614, 5.91, 13.223], [4.878, 1.111, 15.337], [5.413, 6.122, 12.343], [2.747, 10.17, 11.95], [2.995, 0.924, 14.305], [1.847, 8.106, 15.019], [6.149, 9.845, 15.041], [7.846, 6.413, 16.95], [6.949, 2.443, 15.568], [0.934, 9.947, 15.825], [4.292, 3.456, 14.505], [10.082, 0.341, 14.458], [0.508, 6.399, 12.024], [4.874, 5.003, 15.787]]}, "structure_after_r2SCAN": {"cell_angstrom": [10.5, 10.5, 29.0], "elements": "Si Si O O Si O Si O Si Si O O O O O O Si O O Si O O Si O O O O O Si O O O O Si O O Si Si O O Si O Si Si O O Si Si O O O O O O Si O O O O O O O Si O O Si O Si Si O O Si O O O O O O Hf O Hf O O O Hf O O O O O O O Hf O O Hf O O O Hf O Hf Hf Hf Hf O Hf O Hf Hf O Hf O O O O O Hf O O Hf Hf O O Hf Hf O O O O O O O O O Hf Hf O O O Hf O Hf Hf Gd O Y O O O Gd Y O O O Y O Y O O O Gd O Gd", "tags": "01010000111000011101111001001111111001100001110001010110001110011110111022211112211121111122122211112122122121122121211221212111121112221121111211111111111111111111", "positions_angstrom": [[4.026, 0.804, 6.018], [8.794, 4.474, 10.318], [7.85, 9.579, 5.172], [8.05, 5.76, 9.654], [6.425, 9.243, 5.93], [7.815, 1.216, 8.386], [9.622, 6.257, 5.848], [5.628, 2.714, 8.666], [3.926, 6.968, 12.113], [1.945, 0.86, 12.83], [1.278, 3.932, 11.046], [0.784, 2.546, 5.328], [5.471, 4.987, 5.379], [0.204, 5.222, 5.147], [9.85, 6.064, 7.466], [6.491, 7.7, 9.731], [6.925, 2.07, 9.434], [2.213, 9.882, 9.39], [6.724, 6.075, 7.44], [6.668, 6.235, 9.052], [10.047, 4.308, 9.3], [3.674, 3.573, 10.099], [2.265, 2.808, 10.481], [9.876, 7.841, 5.501], [8.093, 5.905, 5.338], [5.708, 0.834, 17.231], [2.8, 4.302, 5.267], [1.184, 4.244, 7.34], [7.455, 8.533, 10.733], [6.326, 1.218, 10.687], [1.474, 5.992, 9.438], [1.913, 1.956, 9.182], [0.355, 0.948, 12.728], [4.715, 4.009, 8.929], [5.479, 5.258, 9.567], [3.598, 0.368, 7.552], [8.024, 10.09, 8.296], [1.552, 5.538, 11.049], [5.907, 6.4, 14.898], [4.524, 2.376, 5.862], [1.084, 0.961, 5.631], [5.212, 10.276, 5.546], [9.383, 9.387, 5.742], [10.222, 7.832, 11.941], [5.803, 7.967, 17.202], [6.617, 9.384, 11.834], [1.238, 4.073, 5.728], [2.177, 0.593, 8.341], [4.113, 4.438, 7.519], [7.662, 1.013, 13.076], [6.049, 7.687, 5.532], [2.999, 5.612, 11.802], [2.629, 0.649, 5.15], [8.266, 9.56, 9.786], [7.541, 2.45, 13.996], [6.734, 9.429, 7.532], [9.28, 9.691, 7.347], [1.032, 0.646, 7.218], [7.816, 3.212, 10.057], [3.268, 9.353, 15.726], [3.274, 7.936, 10.923], [10.432, 10.447, 5.049], [4.257, 4.004, 5.962], [9.09, 2.572, 14.434], [8.95, 4.745, 11.86], [2.134, 9.101, 10.802], [0.568, 8.621, 10.806], [0.467, 5.274, 8.36], [6.418, 0.463, 12.152], [8.594, 7.682, 11.569], [2.7, 1.954, 11.768], [6.55, 6.152, 5.845], [4.658, 9.406, 22.78], [7.124, 7.987, 21.437], [2.108, 9.529, 22.893], [3.113, 1.171, 17.158], [0.45, 2.647, 19.275], [9.854, 0.795, 20.862], [1.874, 2.659, 17.825], [9.631, 9.557, 22.936], [8.96, 0.983, 22.583], [3.494, 6.878, 16.43], [9.846, 7.846, 20.817], [5.702, 2.638, 18.915], [8.727, 4.32, 22.45], [-0.196, 8.496, 13.386], [8.45, 4.127, 16.918], [8.638, 6.192, 18.601], [5.858, 9.752, 19.187], [9.846, 4.467, 20.802], [2.22, 6.187, 22.821], [7.148, 4.135, 21.266], [4.445, 0.922, 18.816], [-0.277, 2.646, 22.73], [7.593, 6.012, 22.911], [5.88, 9.591, 21.21], [3.375, 9.486, 18.537], [8.303, 0.825, 17.015], [4.61, 4.499, 20.864], [4.833, 8.12, 15.335], [4.688, 0.93, 20.974], [4.445, 7.728, 18.716], [3.363, 7.869, 22.331], [1.053, 2.642, 21.204], [7.081, 9.676, 17.407], [1.876, 7.896, 20.917], [0.764, 9.592, 21.287], [0.539, 4.23, 17.281], [3.415, 0.683, 22.584], [9.598, 0.873, 18.704], [3.109, 4.207, 17.245], [8.785, 7.662, 22.488], [-0.467, 6.072, 22.792], [4.568, 7.984, 20.7], [1.953, 4.434, 20.976], [8.447, 2.58, 18.905], [4.94, 1.373, 23.592], [4.576, 4.385, 18.852], [0.568, 1.141, 17.291], [7.81, 2.592, 23.292], [6.089, 5.961, 21.393], [9.554, 4.379, 18.733], [7.199, 0.502, 21.862], [3.185, 2.602, 19.302], [3.482, 4.57, 22.485], [9.737, 7.948, 18.533], [1.293, 5.797, 15.357], [0.99, 7.865, 17.246], [5.791, 4.433, 17.098], [2.639, 2.647, 22.654], [0.552, 9.704, 19.059], [5.804, 6.105, 19.304], [3.566, 7.551, 13.599], [4.711, 6.399, 22.767], [1.893, 0.778, 21.062], [0.846, 6.096, 21.222], [7.048, 2.585, 17.354], [8.509, 9.63, 18.945], [5.171, 3.925, 23.272], [0.555, 6.078, 19.092], [1.791, 9.942, 17.22], [8.493, 8.209, 16.908], [1.81, 5.984, 17.428], [6.0, 2.44, 22.352], [4.724, 3.134, 12.35], [5.109, 0.97, 12.91], [10.029, 4.424, 15.246], [8.608, 5.884, 14.827], [3.257, 6.141, 18.886], [6.809, 3.603, 13.095], [7.389, 5.848, 13.054], [4.502, 0.928, 15.204], [5.444, 6.479, 12.072], [2.432, 9.97, 12.112], [2.513, 1.054, 14.275], [1.563, 7.91, 14.807], [6.063, 9.644, 15.22], [7.386, 6.189, 16.725], [6.595, 2.263, 15.29], [0.64, 9.726, 15.569], [4.049, 3.238, 14.245], [9.718, 0.213, 14.372], [0.506, 6.385, 11.948], [4.321, 4.918, 15.501]]}, "run_times": ["melt and quench of 2 cells with the learned potential PET-MAD, 64 runs (164 atoms): 1,919 to 4,267 s each on 4 vCPUs (AMD EPYC, Intel Xeon).", "r²SCAN relaxation in VASP, 128 runs (164 atoms): 941 to 3,904 s each on 16 vCPUs (AMD EPYC, Intel Xeon).", "HSE06 single point in VASP, 4 runs (164 atoms): 1,253 to 2,311 s each on 16 vCPUs (AMD EPYC, Intel Xeon)."]}